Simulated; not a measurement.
{"material": "amorphous Si₅₈H₄₂ at 1.881 g/cm³", "nominal_atomic_percent": {"H": 42.0, "Si": 58.0}, "how_its_cells_were_made": "Learned potentials (NEPs) cooled 6 melts of about 143 atoms (starting temperature 2000 to 2200 K) at 4.6 to 310 K/ps, at the stated density. Of several coolings of each, the amorphous one of lowest energy was annealed by the learned potential PET-MAD. The amorphous ones were 6 from NEP89. VASP, in r²SCAN+rVV10 without spin, then relaxed each glass's atoms at 0 K. Springs hindered gas molecules from forming while it was hot. The density is an input. So fast a quench leaves far more dangling bonds than a real film has, and the composition may really crystallise or unmix.", "cell": "Number 3 of 6. One cell's values scatter about the glass's.", "atoms_in_the_cell": {"H": 60, "Si": 83}, "structure": {"method": "A learned potential's quench, last relaxed in r²SCAN+rVV10 by our DFT code.", "cubic_cell_side_angstrom": 12.829, "positions_angstrom": {"H": [[9.17, 9.79, 1.29], [6.23, 2.95, 10.08], [7.47, 2.1, 4.11], [9.31, 7.07, 9.12], [6.72, 12.12, 2.8], [12.45, 6.4, 6.15], [9.66, 0.55, 9.37], [9.12, 2.85, 9.22], [7.5, 5.37, 9.86], [5.69, 4.43, 8.83], [9.93, 8.73, 7.5], [4.17, 6.86, 4.71], [7.18, 0.83, 10.34], [5.8, 6.8, 8.99], [8.97, 11.07, 10.67], [7.81, 9.86, 7.39], [8.59, 9.19, 5.82], [0.52, 4.26, 6.67], [0.96, 5.21, 12.26], [2.46, 5.83, 10.36], [8.7, 6.76, 6.81], [3.26, 5.91, 12.09], [3.85, 3.2, 10.07], [6.7, 11.45, 12.09], [12.48, 4.3, 1.41], [6.13, 5.36, 4.9], [5.35, 7.88, 6.83], [2.06, 12.66, 4.39], [10.58, 4.63, 9.43], [5.52, 3.21, 7.16], [11.06, 9.73, 12.7], [3.55, 7.0, 2.23], [7.85, 9.71, 12.27], [12.07, 8.9, 5.37], [11.45, 4.75, 11.94], [9.02, 1.23, 4.83], [5.46, 5.91, 12.39], [8.08, 3.85, 7.0], [0.93, 8.03, 11.67], [4.35, 10.76, 12.23], [3.02, 1.77, 11.69], [12.24, 7.55, 10.2], [10.2, 10.29, 9.19], [11.31, 6.25, 0.65], [9.79, 7.39, 2.29], [2.73, 4.38, 7.34], [1.44, 3.85, 10.34], [4.16, 7.84, 12.5], [6.52, 5.71, 6.97], [11.71, 9.15, 3.01], [7.44, 0.58, 7.98], [5.74, 8.77, 4.37], [10.08, 7.68, 11.53], [7.68, 8.41, 1.8], [8.51, 9.67, 3.5], [8.92, 12.12, 3.9], [9.49, 11.17, 5.81], [8.24, 7.39, 4.29], [5.53, 7.22, 1.54], [6.99, 11.91, 5.03]], "Si": [[5.51, 5.67, 8.05], [2.72, 12.45, 9.66], [12.59, 12.15, 5.44], [8.97, 8.67, 4.5], [8.1, 4.98, 11.16], [4.92, 2.37, 6.09], [10.12, 1.45, 5.81], [6.02, 2.44, 4.01], [11.9, 6.09, 3.86], [12.07, 12.38, 3.15], [4.33, 12.18, 1.24], [9.13, 1.84, 1.78], [3.76, 8.69, 9.37], [2.47, 12.61, 7.37], [5.28, 8.3, 0.55], [2.07, 12.69, 0.59], [4.63, 9.13, 7.26], [11.85, 6.24, 7.5], [12.4, 1.74, 2.39], [3.27, 5.77, 7.39], [1.4, 10.73, 6.44], [2.7, 1.07, 3.85], [7.08, 8.5, 11.87], [1.79, 1.76, 1.86], [5.2, 2.87, 0.16], [9.7, 12.53, 2.71], [0.21, 7.58, 8.94], [8.86, 6.99, 12.05], [12.33, 2.06, 8.53], [1.31, 9.45, 11.96], [1.82, 0.92, 11.35], [4.63, 0.15, 6.62], [4.92, 0.2, 10.07], [11.13, 0.35, 9.57], [3.38, 4.51, 3.34], [8.08, 1.16, 11.48], [11.16, 4.12, 8.15], [9.5, 3.58, 6.61], [5.74, 4.76, 3.59], [9.38, 4.08, 2.46], [0.42, 9.86, 8.39], [11.08, 1.74, 0.48], [6.54, 10.28, 8.04], [2.09, 7.06, 1.89], [2.16, 10.25, 9.96], [2.86, 6.99, 5.43], [4.21, 9.95, 1.84], [11.4, 3.29, 11.63], [4.72, 9.83, 4.09], [11.49, 12.75, 11.82], [6.68, 12.11, 1.29], [11.37, 5.25, 1.75], [5.9, 9.29, 10.06], [7.39, 5.26, 2.0], [3.15, 3.53, 1.23], [8.51, 7.21, 1.53], [0.54, 11.15, 1.64], [9.26, 2.99, 10.7], [0.68, 1.12, 6.73], [11.3, 8.35, 4.2], [8.81, 11.2, 1.01], [10.54, 11.99, 6.48], [6.22, 12.57, 8.21], [0.53, 2.68, 10.5], [4.82, 0.59, 3.19], [4.97, 2.44, 10.7], [2.96, 3.01, 5.04], [7.06, 1.48, 0.69], [0.8, 3.18, 5.7], [3.02, 9.31, 5.59], [2.39, 6.8, 9.25], [9.29, 12.03, 11.76], [5.44, 11.2, 11.31], [11.25, 11.11, 8.54], [12.22, 10.65, 12.52], [9.76, 7.28, 7.71], [2.02, 9.35, 1.38], [6.42, 4.81, 12.75], [2.21, 5.43, 0.19], [11.72, 2.66, 4.44], [5.51, 11.91, 4.78], [1.49, 5.99, 3.85], [10.28, 4.51, 4.58]]}}, "density": {"method": "It's an input.", "g_per_cm3": 1.88}, "pressure": {"method": "The static pressure at that density, in r²SCAN+rVV10 by our DFT code.", "known_error": "It was within 1.5 GPa of VASP's in 19 films. It depends on the quench, and isn't a prediction of a deposited film's stress.", "gpa": 3.0}, "thermal_conductivity": {"method": "Calculated by the harmonic theory of Allen and Feldman, in r²SCAN+rVV10 without spin, by our plane-wave PAW DFT code. That relaxed the cell's atoms again at its volume, to 0.003 eV/Å, and found its force constants by perturbation theory, at 500 eV and the k-point (¼, ¼, ¼). They were interpolated to 4×4×4 wavevectors, with the long-ranged forces of the Born charges. A mode's diffusivity sums its couplings to the others by the heat flux, and we gave that sum's delta function a Gaussian's standard deviation of 1.1 meV, which is four spacings of the lower half of the modes. The modes have Bose–Einstein statistics, and the structure is frozen at every temperature. Anharmonicity, the long free paths of sound waves, any electrons' heat and a film's interfaces are left out.", "known_error": "It failed its check, and can read far too low. For 17 films of silicon nitride, silicon and carbon at room temperature, it gave a median 0.7 of the measured value, and 0.4 to 1.0 for eight in ten. It told them apart no better than one constant does. Hydrogenated silicon came out at a third of the measured value, and a bulk diamond-like carbon at under a tenth. Three carbon films read 0.8 to 1.5 at room temperature, and 0.4 to 0.9 at 100 K.", "at_300_k_w_per_m_k": 0.444, "along_x_y_and_z_at_300_k_w_per_m_k": [0.403, 0.435, 0.496], "by_temperature_w_per_m_k": {"100 K": 0.274, "150 K": 0.345, "200 K": 0.391, "250 K": 0.423, "300 K": 0.444, "400 K": 0.47, "500 K": 0.485, "600 K": 0.493}}, "dielectric_response": {"method": "Perturbation theory in r²SCAN+rVV10 by our DFT code, on a shifted 2×2×2 mesh, with the ions' part from the harmonic modes at Γ. One soft mode can dominate that part in a cell.", "known_error": "These weren't checked against measurements, and defect levels in a quenched cell's gap can inflate them. In 16 cells the electronic constant was a median 7% above that of a method in VASP, and the static one 11%.", "electronic_dielectric_constant": 8.21, "static_dielectric_constant": 9.44, "mean_born_charges_e": {"H": -0.55, "Si": 0.4}}, "run_times": ["r²SCAN+rVV10 relaxation, perturbation theory with a field and Allen–Feldman sums in our DFT code (143 atoms): 2,147 s on 16 vCPUs (AMD EPYC)."]}